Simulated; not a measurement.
{"formula": "W2MoTe6", "space_group": "P-6m2", "property": "lattice thermal conductivity", "of": {"temperature_K": 300}, "method": {"name": "harmonic phonons by finite displacements in r²SCAN+rVV10", "program": "Our DFT code for the forces and phonopy 4.13 for the interpolation, with our own scripts for the force constants and sums", "known_error": "In our tests of r²SCAN, 11 of 136 crystals with a measured structure had an imaginary mode, and in 7 crystals whose lowest mode was at 20i to 73i cm⁻¹, VASP's lay within 9 cm⁻¹ of it."}, "notes": ["The values leave out spin–orbit coupling.", "The remaining notes are on the crystal's structure and ground state.", "Without spin–orbit coupling, a narrow gap in r²SCAN+rVV10 of a compound of Sb, Te, Hg or Tl can be too wide as well as too narrow.", "With spin–orbit coupling a gap in r²SCAN+rVV10 is usually too narrow, so it needn't be nearer the real one than the gap without."], "caution": "Some of these results are doubtful; see the notes after them.", "structure": {"cell": {"a": 3.539, "c": 22.045}, "sites": [["W", "2g", 0, 0, 0.3221], ["Mo", "1c", "1/3", "2/3", 0], ["Te", "2g", 0, 0, 0.0815], ["Te", "2h", "1/3", "2/3", 0.2404], ["Te", "2h", "1/3", "2/3", 0.4037]], "relaxed_in": "r²SCAN+rVV10", "starting_structure": "a calculated one from the Alexandria database"}, "values": {"conductivity_W_per_m_K": null}, "ground_state": {"method": "r²SCAN+rVV10", "program": "our DFT code", "energy_above_hull_meV_per_atom": 32, "magnetic_order": "none"}, "notes_on_the_results": {"notes": ["No conductivity was calculated, since the Boltzmann equation needs every phonon to be real.", "There are imaginary modes at 1 of the 4 wavevectors that were calculated. The lowest calculated mode is 7i cm⁻¹ at A. It has 61% of its kinetic energy on Te and 33% on W, and moves the atoms mostly perpendicular to c. So the crystal would probably distort at 0 K, unless zero-point motion prevents it. Heat can make such a structure stable, which harmonic phonons can't show."]}, "run_times": {"this_property": ["Our DFT code, r²SCAN+rVV10 single point (9 atoms, 200 k-points): 21 s on 4 vCPUs (AMD EPYC).", "Our DFT code, r²SCAN+rVV10 single point, 33 runs: from 16 s (9 atoms, 200 k-points) to 42 s (18 atoms, 100 k-points) on 16 vCPUs, summing to 16 min.", "Our DFT code, r²SCAN DFPT permittivity and Born charges with their ground state (9 atoms, 162 k-points, 1,600-point k-mesh for the field's response in a reduced basis): 5.9 min on 16 vCPUs (AMD EPYC).", "phonopy, phonon spectrum and thermal properties from given force constants (9 atoms): 2 s on 4 vCPUs (AMD EPYC).", "phonopy, phonon density of states from given force constants (9 atoms): 2 s on 4 vCPUs (AMD EPYC).", "Together these used 5.9 vCPU-hours."]}}